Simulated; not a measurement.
{"material": "amorphous SiO₂/largely crystalline HfO₂ with an oxide layer of 50% Ca and 50% Sn", "family": "dipole layers between amorphous silica and largely crystalline hafnia", "design": {"dopant": "Sn", "codopant": "Ca", "share": 50}, "added_cations_1e14_per_cm2": {"Ca": 3.63, "Sn": 3.63}, "method": "Learned potentials made this structure. NEP89 quenched the two films, and PET-MAD relaxed them, and then, with every mass set to 25 u, melted the middle of the stack at 5000 K, held it at 3200 K for 4.5 ps, cooled it to 1400 K in 9 ps and then to 100 K, and relaxed it. r²SCAN at 500 eV (PAW, Γ point, dipole correction) then relaxed it for up to 12 steps, towards 0.12 eV/Å. Atoms tagged 0 stayed where the potentials put them, and those tagged 2 moved as one body. The undoped stacks' and crystalline oxides' values were calculated beforehand in the DFT code, with the same PAW files. A threshold shift is the vacuum step of a blank, which is the same stack with a layer of HfO₂, less this stack's.", "check_against_measurements": "This method missed its check: for six elements, differences between mean shifts were 0.32 V off, where 0.25 was allowed and predicting no change gives 0.44. That supports a large change's direction, and not its size. The other quantities are unchecked. No measured shift was compared for Ca. No measured shift was compared for Sn.", "limits": "There is no silicon channel, gate metal or fixed charge, and the layer was put at the interface by hand. The potentials have no explicit long-range electrostatics. PET-MAD's energies favour large dipoles more than r²SCAN's do, so it probably exaggerates differences between layers. The slab's free faces can set its gap. The melt's height is fixed by an assumed volume for each oxide, which the added thickness mostly repeats.", "note": "This is one small glass. Its step scatters from glass to glass by 0.6 to 1.2 V, depending on the layer, so only the mean of many is a prediction. A state's shares are as the DFT code divides it among the atoms, and another division would give other shares.", "zero_of_the_shifts": "The blank only adds HfO₂ to HfO₂, which should shift nothing, yet its vacuum step lies 0.26 ± 0.05 V from that of the stack with no layer, for an unknown cause. So the zero of these shifts is unsure by about that much, and those from the blank were mostly more negative than the measured ones.", "threshold_shift_of_all_cells_V": {"mean": -0.522, "standard_error": 0.074, "cells": 123, "mean_from_the_stack_with_no_layer": -0.273}, "r2SCAN": {"vacuum_step_hafnia_less_silica_eV": -0.443, "slab_gap_eV": 2.531, "highest_filled_state_shares": {"O": 0.95, "Si": 0.0, "Hf": 0.05, "Ca": 0.0, "Sn": 0.0}, "lowest_empty_state_shares": {"O": 0.58, "Si": 0.03, "Hf": 0.04, "Ca": 0.01, "Sn": 0.33}, "threshold_shift_V": -0.305, "largest_force_left_eV_per_angstrom": 0.101, "dopants": {"Ca": {"effective_coordination_number": 5.07, "oxygen_bond_angstrom": 2.323, "share_of_its_oxygens_on_Si": 0.26, "share_of_its_oxygens_on_Hf": 0.74}, "Sn": {"effective_coordination_number": 4.5, "oxygen_bond_angstrom": 2.014, "share_of_its_oxygens_on_Si": 0.47, "share_of_its_oxygens_on_Hf": 0.53}}, "Si_O_Si_bridges": 43, "oxygens_on_one_Si": 10, "O_O_bonds": 0}, "structure_from_the_learned_potentials": {"cell_angstrom": [10.5, 10.5, 29.0], "elements": "O Si Si O Si Si O O O O O O O O Si Si O Si O O Si O Si O O O O O O O O O Si Si Si Si O Si O O O O O O O O O Si Si Si O O Si O Si Si Si O O Si O Si O O O O O O O O Si O O O O Hf O Hf Hf O O Hf O O Hf O O O O O O O O O Hf O O O O Hf Hf O Hf Hf Hf O O Hf O Hf O O Hf Hf Hf O Hf O Hf Hf O Hf O O O O O O O O O O O O Hf O O Hf O O Hf Hf O O O Ca O Ca O O Sn Sn O O Ca O O Ca O Sn O O O Sn", "tags": "00111101010010011110101010000111100000111001111110000100010111100000100121211221211121122222111212121221122221222221121211111112212111122221121211111111111111111111", "positions_angstrom": [[3.792, 8.636, 7.79], [7.759, 6.128, 6.057], [9.814, 1.146, 9.61], [4.93, 9.893, 12.353], [0.066, 8.619, 9.111], [1.396, 6.73, 11.353], [2.529, 9.743, 5.861], [4.199, 5.326, 10.008], [0.84, 8.974, 7.664], [9.504, 7.391, 9.066], [9.82, 1.981, 8.193], [0.315, 0.647, 6.173], [1.044, 7.972, 10.308], [5.934, 2.507, 5.767], [5.158, 8.145, 8.531], [5.095, 0.326, 13.684], [7.843, 3.944, 12.017], [3.138, 1.344, 9.205], [1.394, 2.929, 12.254], [5.305, 6.587, 8.149], [0.723, 1.377, 12.286], [7.894, 6.068, 7.668], [4.114, 5.785, 11.58], [7.062, 10.428, 5.721], [6.488, 3.09, 9.836], [6.581, 5.103, 5.609], [7.075, 1.338, 7.919], [5.059, 8.904, 5.484], [7.426, 7.683, 5.648], [5.066, 8.592, 10.08], [0.588, 6.866, 12.761], [6.119, 0.528, 10.341], [7.954, 3.486, 10.465], [0.003, 4.905, 6.196], [1.467, 10.311, 6.946], [2.9, 5.617, 5.99], [6.392, 8.9, 7.789], [5.436, 4.038, 6.074], [3.434, 4.373, 12.124], [2.984, 6.98, 11.745], [8.698, 2.038, 10.394], [0.161, 3.307, 6.043], [8.515, 2.015, 5.87], [5.46, 6.267, 12.262], [1.732, 0.432, 13.064], [9.778, 1.555, 13.045], [2.706, 2.8, 9.909], [7.997, 4.802, 13.377], [6.095, 1.648, 9.153], [7.073, 1.446, 6.3], [10.377, 5.223, 7.795], [4.625, 1.343, 8.498], [3.629, 8.592, 6.154], [8.698, 4.764, 9.76], [6.535, 8.962, 6.15], [9.963, 1.967, 6.573], [4.356, 5.309, 8.414], [7.798, 3.728, 19.963], [9.2, 5.596, 5.475], [2.224, 3.797, 11.146], [3.417, 0.218, 10.367], [4.873, 10.068, 10.746], [9.714, 10.01, 9.389], [1.372, 5.433, 5.522], [4.016, 4.548, 5.403], [2.956, 5.472, 7.616], [5.168, 4.098, 7.69], [2.117, 0.875, 8.019], [0.558, 1.149, 10.667], [3.246, 7.139, 5.582], [9.157, 5.873, 8.648], [5.266, 5.995, 17.527], [4.308, 7.365, 23.597], [6.799, 8.234, 15.334], [0.811, 10.18, 23.552], [6.264, 10.217, 19.45], [4.647, 0.949, 19.376], [0.81, 3.56, 22.062], [4.311, 8.811, 22.075], [7.738, 6.097, 19.039], [6.063, 4.975, 21.581], [2.456, 5.117, 19.437], [5.735, 8.824, 17.809], [4.36, 9.886, 14.8], [4.31, 3.559, 22.064], [9.77, 1.22, 18.316], [0.853, 3.876, 19.924], [6.062, 10.225, 21.591], [0.81, 4.925, 23.537], [7.808, 10.179, 23.552], [7.812, 4.926, 23.537], [2.561, 4.974, 21.581], [6.141, 3.341, 18.03], [7.806, 8.926, 19.927], [2.704, 10.295, 19.453], [7.808, 2.121, 23.593], [7.741, 1.042, 19.884], [7.808, 7.366, 23.596], [7.94, 6.418, 13.385], [6.059, 6.221, 23.167], [6.04, 10.001, 16.163], [4.308, 2.119, 23.595], [0.81, 8.813, 22.077], [4.214, 2.443, 18.1], [8.012, 2.305, 18.304], [2.561, 2.445, 21.78], [9.56, 7.698, 21.786], [7.81, 8.812, 22.076], [9.559, 10.225, 21.596], [6.012, 4.975, 19.321], [6.059, 7.698, 21.784], [2.56, 10.226, 21.593], [9.559, 6.22, 23.167], [9.558, 0.978, 23.176], [2.56, 6.221, 23.167], [0.841, 9.507, 19.956], [9.46, 5.073, 19.432], [0.81, 2.122, 23.592], [9.45, 10.126, 19.421], [6.06, 0.974, 23.174], [2.586, 8.906, 17.99], [0.828, 7.706, 17.463], [2.645, 6.462, 17.663], [5.07, 1.353, 16.506], [2.451, 1.342, 18.287], [7.932, 2.42, 15.876], [4.336, 9.004, 19.971], [9.559, 2.446, 21.782], [4.314, 10.177, 23.549], [4.369, 3.665, 15.671], [4.311, 4.925, 23.538], [4.231, 6.26, 19.841], [0.584, 6.332, 19.057], [4.24, 3.719, 19.864], [4.212, 7.62, 18.408], [9.561, 4.974, 21.58], [6.058, 2.446, 21.781], [7.809, 3.56, 22.063], [2.561, 7.7, 21.785], [9.469, 4.452, 14.075], [3.584, 5.396, 16.168], [2.56, 0.976, 23.175], [7.214, 0.332, 17.581], [0.81, 7.366, 23.596], [9.892, 6.493, 16.39], [0.813, 2.713, 17.785], [1.371, 5.172, 10.74], [2.631, 2.803, 14.284], [6.589, 0.542, 14.364], [9.732, 8.801, 17.881], [5.994, 2.622, 15.138], [6.105, 6.828, 14.101], [4.308, 6.731, 14.855], [2.803, 3.98, 17.765], [7.912, 7.502, 17.321], [6.711, 4.417, 14.335], [9.349, 3.841, 17.91], [2.506, 8.923, 13.837], [0.799, 2.34, 15.563], [9.582, 2.49, 14.775], [1.934, 4.997, 15.014], [1.36, 7.847, 15.438], [4.665, 1.89, 13.598], [0.381, 6.188, 14.69]]}, "structure_after_r2SCAN": {"cell_angstrom": [10.5, 10.5, 29.0], "elements": "O Si Si O Si Si O O O O O O O O Si Si O Si O O Si O Si O O O O O O O O O Si Si Si Si O Si O O O O O O O O O Si Si Si O O Si O Si Si Si O O Si O Si O O O O O O O O Si O O O O Hf O Hf Hf O O Hf O O Hf O O O O O O O O O Hf O O O O Hf Hf O Hf Hf Hf O O Hf O Hf O O Hf Hf Hf O Hf O Hf Hf O Hf O O O O O O O O O O O O Hf O O Hf O O Hf Hf O O O Ca O Ca O O Sn Sn O O Ca O O Ca O Sn O O O Sn", "tags": "00111101010010011110101010000111100000111001111110000100010111100000100121211221211121122222111212121221122221222221121211111112212111122221121211111111111111111111", "positions_angstrom": [[3.792, 8.636, 7.79], [7.759, 6.128, 6.057], [9.814, 1.108, 9.584], [4.898, 9.797, 12.29], [0.066, 8.612, 9.1], [1.401, 6.706, 11.282], [2.529, 9.743, 5.861], [4.183, 5.276, 9.989], [0.84, 8.974, 7.664], [9.51, 7.38, 9.075], [9.82, 1.981, 8.193], [0.315, 0.647, 6.173], [1.075, 7.973, 10.262], [5.934, 2.507, 5.767], [5.158, 8.145, 8.531], [5.168, 0.275, 13.563], [7.892, 3.844, 11.995], [3.14, 1.335, 9.192], [1.352, 2.903, 12.142], [5.305, 6.587, 8.149], [0.779, 1.314, 12.19], [7.894, 6.068, 7.668], [4.106, 5.733, 11.552], [7.062, 10.428, 5.721], [6.501, 3.066, 9.83], [6.581, 5.103, 5.609], [7.075, 1.338, 7.919], [5.059, 8.904, 5.484], [7.426, 7.683, 5.648], [5.062, 8.555, 10.072], [0.544, 6.795, 12.645], [6.114, 0.494, 10.322], [7.978, 3.447, 10.438], [0.003, 4.905, 6.196], [1.467, 10.311, 6.946], [2.9, 5.617, 5.99], [6.392, 8.9, 7.789], [5.436, 4.038, 6.074], [3.406, 4.327, 12.081], [2.985, 6.935, 11.706], [8.713, 1.995, 10.375], [0.161, 3.307, 6.043], [8.515, 2.015, 5.87], [5.493, 6.186, 12.155], [1.855, 0.429, 12.947], [9.831, 1.424, 12.936], [2.713, 2.794, 9.854], [8.094, 4.763, 13.302], [6.092, 1.631, 9.155], [7.073, 1.446, 6.3], [10.377, 5.223, 7.795], [4.625, 1.343, 8.498], [3.629, 8.592, 6.154], [8.698, 4.744, 9.742], [6.535, 8.962, 6.15], [9.963, 1.967, 6.573], [4.356, 5.309, 8.414], [7.931, 3.575, 19.669], [9.2, 5.596, 5.475], [2.203, 3.786, 11.073], [3.414, 0.194, 10.333], [4.861, 10.036, 10.706], [9.675, 9.979, 9.358], [1.372, 5.433, 5.522], [4.016, 4.548, 5.403], [2.956, 5.472, 7.616], [5.168, 4.098, 7.69], [2.117, 0.875, 8.019], [0.606, 1.076, 10.573], [3.246, 7.139, 5.582], [9.157, 5.873, 8.648], [5.392, 5.88, 17.238], [4.438, 7.18, 23.303], [6.915, 8.162, 15.115], [0.941, 9.994, 23.258], [6.394, 10.077, 19.199], [4.764, 0.791, 19.113], [0.94, 3.374, 21.768], [4.441, 8.626, 21.781], [7.862, 5.952, 18.781], [6.192, 4.789, 21.287], [2.568, 4.99, 19.181], [5.869, 8.706, 17.555], [4.425, 9.867, 14.703], [4.44, 3.374, 21.771], [9.887, 1.092, 18.038], [0.974, 3.73, 19.629], [6.192, 10.039, 21.297], [0.939, 4.74, 23.244], [7.938, 9.994, 23.258], [7.942, 4.741, 23.244], [2.69, 4.788, 21.288], [6.258, 3.238, 17.73], [7.935, 8.772, 19.618], [2.846, 10.147, 19.176], [7.938, 1.936, 23.299], [7.873, 0.9, 19.632], [7.938, 7.181, 23.302], [8.02, 6.364, 13.226], [6.189, 6.036, 22.874], [6.17, 9.912, 15.945], [4.438, 1.934, 23.302], [0.94, 8.628, 21.784], [4.319, 2.313, 17.887], [8.131, 2.18, 18.046], [2.691, 2.259, 21.486], [9.69, 7.513, 21.492], [7.94, 8.627, 21.782], [9.689, 10.04, 21.302], [6.146, 4.845, 19.044], [6.189, 7.513, 21.491], [2.689, 10.04, 21.299], [9.689, 6.035, 22.874], [9.688, 0.792, 22.883], [2.69, 6.036, 22.874], [0.975, 9.286, 19.607], [9.588, 4.926, 19.15], [0.94, 1.936, 23.298], [9.566, 10.002, 19.147], [6.189, 0.789, 22.88], [2.762, 8.804, 17.679], [0.951, 7.651, 17.331], [2.746, 6.347, 17.462], [5.19, 1.287, 16.284], [2.571, 1.206, 18.034], [8.018, 2.318, 15.656], [4.464, 8.845, 19.689], [9.689, 2.261, 21.488], [4.444, 9.992, 23.255], [4.446, 3.608, 15.388], [4.441, 4.74, 23.244], [4.384, 6.109, 19.567], [0.702, 6.218, 18.861], [4.376, 3.565, 19.591], [4.354, 7.482, 18.14], [9.691, 4.788, 21.286], [6.188, 2.26, 21.487], [7.938, 3.375, 21.769], [2.69, 7.514, 21.491], [9.563, 4.393, 13.972], [3.65, 5.3, 15.943], [2.69, 0.791, 22.881], [7.337, 0.237, 17.338], [0.94, 7.18, 23.302], [10.019, 6.361, 16.279], [0.939, 2.575, 17.552], [1.382, 5.16, 10.64], [2.733, 2.712, 14.08], [6.69, 0.434, 14.154], [9.816, 8.729, 17.581], [6.092, 2.578, 14.978], [6.183, 6.739, 13.962], [4.366, 6.708, 14.679], [2.923, 3.861, 17.507], [8.027, 7.408, 17.118], [6.81, 4.414, 14.273], [9.473, 3.705, 17.613], [2.622, 8.881, 13.762], [0.917, 2.248, 15.342], [9.682, 2.425, 14.624], [2.014, 4.918, 14.789], [1.446, 7.758, 15.291], [4.795, 1.842, 13.41], [0.462, 6.119, 14.564]]}, "run_times": ["melt and quench of 2 cells with the learned potential PET-MAD, 64 runs (164 atoms): 2,916 to 5,098 s each on 4 vCPUs (AMD EPYC, Intel Xeon).", "r²SCAN relaxation, 128 runs (164 atoms): 119 to 1,020 s each on 16 vCPUs (AMD EPYC, Intel Xeon).", "HSE06 single point, 2 runs (164 atoms): 821 to 843 s each on 16 vCPUs (Intel Xeon)."]}